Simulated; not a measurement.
{"formula": "Cs3In2Br9", "space_group": "P6_3/mmc", "property": "effective masses", "method": {"name": "r²SCAN+rVV10 without spin–orbit coupling or phonons, as the bare bands' conductivity masses, averaged over each edge's carriers at 300 K", "program": "The DFT code and BoltzTraP2 26.3.1", "known_error": "In our tests against HSE06 with spin–orbit coupling, r²SCAN's mean masses were 8% off for the electrons of 12 semiconductors and 13% off for the holes of nine, which were mostly too light."}, "notes": ["A carrier's mass is the harmonic mean over directions.", "The distance to the next band is the least at one k-point, among the states within 0.1 eV of the edge.", "Spin–orbit coupling on its heavy atoms can change the masses markedly.", "The remaining notes are on the crystal's structure and ground state.", "The gap of a halide in r²SCAN+rVV10 is typically 25 to 35% too narrow, by our tests."], "values": {"electron_mass_mₑ": 0.75, "electron_masses_by_direction_mₑ": {"in the ab plane": 0.63, "along c": 1.2}, "electron_density_of_states_mass_mₑ": 0.77, "effective_density_of_conduction_states_at_300_K_per_cm3": 1.7e+19, "conduction_bottom_at": "Γ", "distance_to_the_next_conduction_band_eV": 0.0, "hole_mass_mₑ": 2.8, "hole_masses_by_direction_mₑ": {"in the ab plane": 2.1, "along c": 7.5}, "hole_density_of_states_mass_mₑ": 3.3, "effective_density_of_valence_states_at_300_K_per_cm3": 1.5e+20, "valence_top_at": "Γ", "distance_to_the_next_valence_band_eV": 0.0}, "structure": {"cell": {"a": 7.658, "c": 19.155}, "sites": [["Cs", "2b", 0, 0, 0.25], ["Cs", "4f", "1/3", "2/3", 0.0768], ["In", "4f", "1/3", "2/3", 0.6528], ["Br", "6h", 0.5073, 0.0146, 0.25], ["Br", "12k", 0.1645, 0.329, 0.5853]], "relaxed_in": "r²SCAN+rVV10", "starting_structure": "a calculated one from the Materials Cloud three-dimensional crystals database, as copied in the data set Massive Atomic Diversity"}, "ground_state": {"method": "r²SCAN+rVV10", "program": "dft", "energy_above_hull_meV_per_atom": 0, "magnetic_order": "none"}, "run_times": {"this_property": ["r²SCAN+rVV10 single point with band energies, 5 runs (28 atoms, 18 k-points): from 20 s (bands at 14 k-points) to 1.8 min (bands at 320 k-points) on 16 vCPUs (AMD EPYC), summing to 4.5 min.", "BoltzTraP2, band interpolation and Boltzmann transport (28 atoms, 16 bands, 90 irreducible k-points): 3 s on 4 vCPUs (AMD EPYC).", "Together these used 72 vCPU-minutes."]}}